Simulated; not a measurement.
{"formula": "CoSnSb", "space_group": "F-43m", "property": "band gap", "method": {"name": "HSE06, without phonons or spin–orbit coupling", "program": "dft", "known_error": "In our tests HSE06 closed several narrow gaps, of up to 0.3 eV, and an optical one of 0.75 eV. A zero can also be false where the real crystal has a lower symmetry."}, "notes": ["The remaining notes are on the crystal's structure and ground state.", "r²SCAN puts the magnetic metals Cr, Fe and Co too low in energy beside many of their compounds, so one that has been made can seem unstable, most of all where that element is among its competing phases. r²SCAN puts grey tin, the reference for Sn, about 0.1 eV per atom too far below white tin, the metal (against the real difference in Mehl et al., arXiv:2010.07168). So a metal's formation energy can be about 0.1 eV too high for each Sn atom, as our fit to measured intermetallics also finds, with a wide scatter. That changes its energy above the hull only where elemental Sn is a competing phase."], "structure": {"cell": {"a": 6.187}, "sites": [["Co", "4a", 0, 0, 0], ["Sn", "4c", 0.25, 0.25, 0.25], ["Sb", "4d", 0.75, 0.75, 0.75]], "relaxed_in": "r²SCAN", "starting_structure": "a calculated one from the Open Quantum Materials Database"}, "values": {"band_gap_eV": 0.0, "band_gap_with_spin_orbit_eV": null}, "ground_state": {"method": "r²SCAN", "program": "dft", "energy_above_hull_meV_per_atom": 149, "band_gap_eV": 0.0, "band_gap_with_spin_orbit_eV": 0.0, "magnetic_order": "none"}, "notes_on_the_results": {"notes": ["HSE06 with spin–orbit coupling wasn't run, since so plain a metal would have no gap with it either."]}, "run_times": {"this_property": ["HSE06 single point with band energies (3 atoms, 6×6×6 k-mesh, bands at 3 k-points): 8 s on 16 vCPUs (AMD EPYC)."]}}